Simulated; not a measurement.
{"formula": "Ca2Sb2O7", "space_group": "Imma", "property": "elastic stiffness", "method": {"name": "r²SCAN, from the stresses under strains of about 1% with the atoms relaxed, at 0 K", "program": "dft", "known_error": "In our tests of r²SCAN on semiconductors and insulators without moments, the bulk modulus was typically 6% from the measured one (167 crystals), and the shear modulus 4%, mostly too high (57)."}, "notes": ["The constants are the independent ones, in Voigt's notation, with x along a and y in the plane of a and b.", "The first three moduli are a polycrystal's, as Hill's means of Reuss's and Voigt's bounds, and they give the sound speeds and the Debye temperature. The hydrostatic bulk modulus is a single crystal's, in the limit of zero pressure. The minimum conductivity is Cahill's estimate of what vibrations alone would carry in the same solid fully disordered, at high temperature, and isn't the crystal's.", "An elastically stable crystal can still have unstable vibrations.", "The values leave out spin–orbit coupling.", "The remaining notes are on the crystal's structure and ground state.", "The gap in r²SCAN is typically 20 to 30% too narrow, by our tests."], "caution": "The crystal's structure or ground state is in some doubt; see the notes after the results.", "values": {"bulk_modulus_GPa": 156, "shear_modulus_GPa": 96.4, "young_modulus_GPa": 240, "poisson_ratio": 0.24, "elastically_stable": true, "elastic_constants_GPa": {"C11": 316, "C12": 105, "C13": 77.2, "C22": 271, "C23": 96.4, "C33": 263, "C44": 100, "C55": 84.6, "C66": 110}, "density_g_per_cm3": 5.17, "hydrostatic_bulk_modulus_GPa": 155, "bulk_modulus_bounds_GPa": [155, 156], "shear_modulus_bounds_GPa": [95.7, 97.2], "universal_anisotropy_index": 0.08, "bulk_over_shear_modulus": 1.62, "young_moduli_along_x_y_z_GPa": [268, 216, 223], "linear_compressibilities_along_x_y_z_per_TPa": [1.86, 2.08, 2.49], "longitudinal_sound_speed_km_per_s": 7.42, "transverse_sound_speed_km_per_s": 4.32, "mean_sound_speed_km_per_s": 4.79, "debye_temperature_K": 611, "minimum_lattice_thermal_conductivity_W_per_m_K": 1.6}, "measured": ["Measured: bulk modulus 154.6 GPa (295 K, high-pressure X-ray diffraction to 9.23 GPa)."], "structure": {"cell": {"a": 7.314, "b": 10.228, "c": 7.479}, "sites": [["Ca", "4a", 0, 0, 0], ["Ca", "4c", 0.25, 0.25, 0.25], ["Sb", "4b", 0, 0, 0.5], ["Sb", "4d", 0.25, 0.25, 0.75], ["O", "4e", 0, 0.25, 0.8472], ["O", "8h", 0, 0.0938, 0.2713], ["O", "16j", 0.2086, 0.1182, 0.5634]], "relaxed_in": "r²SCAN", "starting_structure": "a calculated one from the Materials Project"}, "ground_state": {"method": "r²SCAN", "program": "dft", "energy_above_hull_meV_per_atom": 0, "magnetic_order": "none"}, "notes_on_the_results": {"notes": ["The remaining notes are on the crystal's structure and ground state.", "Only estimates put some other structures of this formula higher, so one may still be lower. They rest partly on a stored DFT result in the DFT code's r²SCAN+rVV10, shifted by a fit to the scale of the DFT code's r²SCAN, and partly on structures that a learned potential relaxed, and DFT didn't."]}, "run_times": {"this_property": ["r²SCAN relaxation in a fixed cell for the elastic constants, 6 runs (22 atoms, 72 k-points): from 10 s to 16 s (both of those: 4 steps) on 16 vCPUs (AMD EPYC), summing to 79 s."]}}